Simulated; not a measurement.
{"formula": "Rb5Nb3OF18", "space_group": "I4cm", "property": "spin–orbit splittings at the band edges", "method": {"name": "r²SCAN with spin–orbit coupling", "program": "dft", "known_error": "In our tests on 11 semiconductors with no atom heavier than tellurium, r²SCAN's split-off energies were typically 5% under the measured ones (in Carrier and Wei, arXiv:cond-mat/0403409), while its gaps are usually too narrow, and its spin splittings have had only one test against measurement (Sakano et al., arXiv:1205.3005)."}, "notes": ["The bands, and so the gap, were made self-consistent with spin–orbit coupling, with no atom moved.", "Coordinates of k are in the reciprocal axes of the conventional cell.", "The remaining notes are on the crystal's structure and ground state.", "In a wide-gap oxide of Ti, V, Nb, Ta, Mo or W, the gap in r²SCAN is typically 0 to 15% below the measured edge of absorption, by our tests."], "values": {"r²SCAN_gap_without_the_coupling_eV": 4.75, "r²SCAN_gap_with_the_coupling_eV": 4.71, "valence_top_at": "zone-boundary point k = (1, 0, 0)", "conduction_bottom_at": "zone-boundary point k = (1, 0, 0)", "valence_spin_splitting_meV": 0, "valence_spin_splitting_coefficient_α_eV_Å": "under 0.05", "conduction_spin_splitting_meV": 0, "conduction_spin_splitting_coefficient_α_eV_Å": "under 0.05"}, "structure": {"cell": {"a": 15.425, "c": 7.81}, "sites": [["Rb", "4b", 0.5, 0, 0], ["Rb", "16d", 0.0835, 0.2216, 0.2224], ["Nb", "4a", 0, 0, 0.4964], ["Nb", "8c", 0.1558, 0.6558, 0.2621], ["O", "4a", 0, 0, 0.2677], ["F", "8c", 0.1352, 0.6352, 0.5062], ["F", "8c", 0.143, 0.643, 0.0157], ["F", "8c", 0.2396, 0.7396, 0.1719], ["F", "16d", 0.0287, 0.3596, 0.7463], ["F", "16d", 0.0456, 0.1158, 0.5257], ["F", "16d", 0.1101, 0.2311, 0.8328]], "relaxed_in": "r²SCAN", "starting_structure": "a calculated one from the Materials Project"}, "ground_state": {"method": "r²SCAN", "program": "dft", "energy_above_hull_meV_per_atom": 0, "magnetic_order": "none"}, "notes_on_the_results": {"notes": ["Without the coupling, neither edge is a threefold level that lies clear of the other bands, so no split-off energy is given.", "Spins at the valence edge: the band's two branches lie within 1 meV of each other. Near the zone-boundary point k = (1, 0, 0) they have no splitting that is linear in k, or one with a coefficient under 0.05 eV Å.", "Spins at the conduction edge: the band's two branches lie within 1 meV of each other. Near the zone-boundary point k = (1, 0, 0) they have no splitting that is linear in k, or one with a coefficient under 0.05 eV Å."]}, "run_times": {"this_property": ["r²SCAN+SOC single point with band energies (54 atoms, 3×3×3 k-mesh, with a search for the band edges over many further k-points): 4.3 min on 16 vCPUs (AMD EPYC)."]}}